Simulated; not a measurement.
{"formula": "MnSnS3", "space_group": "Pnma", "property": "lattice thermal conductivity", "of": {"temperature_K": 600}, "method": {"name": "the phonons' Boltzmann equation with three-phonon, four-phonon and isotope scattering but none by electrons or spins, and wave-like tunnelling between branches, on forces from r²SCAN+rVV10", "program": "The DFT code, phono3py 4.13 and FourPhonon 1.3, with our own scripts for the force constants", "known_error": "Our test against measurement left out runs that failed such a check."}, "notes": ["The crystal is taken as perfectly ordered, and any mixing of its elements on one kind of site, as in a solid solution, would usually lower the conductivity, and greatly if their masses differ widely.", "The forces are those of the ferromagnetic state that was calculated, at 0 K. Heat that the spins carry is left out, and so is their scattering of phonons. That scattering would lower the lattice's part, above all where the spins are disordered. In r²SCAN+rVV10 the crystal has no gap, or one of under 0.1 eV. Heat that electrons carry, which is most of a good metal's, is left out, and so is their scattering of phonons. In our test, InAs, InSb and black phosphorus, whose calculated gaps are under 0.1 eV, came within 13% of their measured conductivities. Cu, TiC and θ-TaN came within 15% of the lattice's part in published calculations that have that scattering, but W was 4 times as high. Al was about 2 to 3.5 times as high as published even without it. TiN, HfN, TaC and NbC, which were checked for their high values, were 4 to 9 times as high as published lattice parts.", "An element's sites are numbered in the order in which the structure lists them.", "The supercells' electrons are smeared by 0.2 eV, which weakens any anomaly that comes from the Fermi surface.", "Wavevectors q are in the reciprocal axes of the conventional cell.", "The values leave out spin–orbit coupling.", "The remaining notes are on the crystal's structure and ground state.", "Without a U, r²SCAN+rVV10 can turn an insulating sulfide or selenide with moments into a metal, as r²SCAN did GaV₄S₈ in our tests, though most such metals had no gap in HSE06 either.", "r²SCAN+rVV10 can give a metal moments that are too large, or that the real one lacks, and can choose the wrong order."], "caution": "Some of these results are doubtful; see the notes after them.", "structure": {"cell": {"a": 8.648, "b": 3.564, "c": 13.055}, "sites": [["Mn", "4c", 0.1574, 0.25, 0.0491], ["Sn", "4c", 0.0209, 0.25, 0.666], ["S", "4c", 0.0077, 0.25, 0.8978], ["S", "4c", 0.184, 0.25, 0.4891], ["S", "4c", 0.274, 0.25, 0.2107]], "relaxed_in": "r²SCAN+rVV10", "starting_structure": "a calculated one from the Open Quantum Materials Database"}, "values": {"conductivity_W_per_m_K": null}, "ground_state": {"method": "r²SCAN+rVV10", "program": "dft", "energy_above_hull_meV_per_atom": 93, "magnetic_order": "ferromagnetic"}, "notes_on_the_results": {"notes": ["The conductivity isn't settled, since much of the heat would pass by tunnelling between modes, which this method overestimates in a crystal of weakly bound layers, chains or molecules.", "The solution itself came to 0.96 W/(m K), as a mean over directions. That and the figures below may be far off, and count as no values. The force constants were fitted to the forces in 70 randomly displaced supercells, without the long-range forces of Born charges, which need a gap.", "By direction, the solution came to 0.52 W/(m K) along a, 2.03 along b and 0.33 along c. The lowest isn't settled, since much of it is tunnelling between modes, which this method overestimates across weakly bound layers or chains. The middle principal value, 0.52, may be too high, since 43% of it is tunnelling between modes, which this method overestimates across weakly bound chains or molecules.", "The heat capacity is 2.01 MJ/(m³ K). In displacements as large as classical thermal motion's, the cubic forces are 29% of the harmonic ones. The strongest bonds set that figure, which says little of a loosely held atom. Over all the modes, most of which carry little heat, the phonons' widths are on average 6.8% of their frequencies, and would be 4.2% without four-phonon scattering. Four-phonon collisions make 23% of the scattering of those that carry the heat.", "Half of the heat is carried by phonons below 74 cm⁻¹, and nine tenths below 187, in a spectrum that reaches 340. Half is carried by free paths of over 2.8 nm, in modes that hold 3.5% of the heat capacity. Half is carried by phonons that are faster than 1.8 km/s, and half by those that live longer than 1.6 ps. These medians follow whichever modes still carry the heat, so more scattering can raise them.", "By frequency, in steps of 50 cm⁻¹ from zero, the shares of the heat are 36, 25, 21, 10, 4 and 4%, with 1% above 300. By branch, counted from the lowest at each wavevector, the first 6 carry 8, 12, 4, 5, 7 and 3%, and the other 54 together 61%.", "These are the 8 modes with the largest shares of the heat on this mesh of 315 wavevectors, each with its number of equivalent wavevectors, its frequency, speed and lifetime, and their joint share: branch 4 at q = (1/7, 1/15, 0), ×4, 37 cm⁻¹, 4.2 km/s, 7.0 ps, 3.1%; branch 2 at q = (0, 1/15, 0), ×2, 18 cm⁻¹, 2.9 km/s, 19 ps, 2.4%; branch 2 at q = (1/7, 0, 0), ×2, 16 cm⁻¹, 2.8 km/s, 25 ps, 2.3%; branch 1 at q = (0, 0, 1/3), ×2, 16 cm⁻¹, 1.8 km/s, 32 ps, 2.2%; branch 2 at q = (1/7, 1/15, 0), ×4, 18 cm⁻¹, 2.3 km/s, 15 ps, 2.1%; branch 5 at q = (0, 1/15, 1/3), ×4, 38 cm⁻¹, 3.5 km/s, 4.9 ps, 2.0%; branch 5 at q = (1/7, 1/15, 1/3), ×8, 42 cm⁻¹, 3.1 km/s, 3.5 ps, 1.9%; branch 2 at q = (1/7, 0, 1/3), ×4, 22 cm⁻¹, 2.2 km/s, 7.7 ps, 1.3%. The modes nearest Γ also stand for the longer waves that the mesh misses, so their shares, and those of the lowest frequencies, depend on the mesh. The four-phonon rates are sampled at random, so the lifetime and share of a mode that is scattered mostly that way can be far off.", "It would be 33% higher without four-phonon scattering, the same with one isotope of each element, and 1% lower by relaxation times, which treat every collision as resisting the flow. Tunnelling between modes gives 25% of it, or 0.24 W/(m K), which is left out of the shares of the heat above. Our own correction for the longest sound waves, which phono3py's mesh samples poorly, gives 7% of the conductivity. In grains of 100 nm, whose walls scatter every phonon, it is 0.90 W/(m K), or 94% as much. That includes 0.24 W/(m K) of tunnelling, which was calculated again with the walls' scattering added to the modes' widths. Of the heat in those grains, tunnelling aside, half is carried below 84 cm⁻¹ and nine tenths below 195, and the lowest three branches carry 20%. Tunnelling isn't calculated again for the mean values without four-phonon scattering and with one isotope of each element, but is held at 0.24 W/(m K).", "By the fitted force constants, the lowest optical mode at Γ is 36 cm⁻¹, moving the atoms mostly along b, with 49% of its kinetic energy on Sn, 32% on S (11% on S2 and 11% on S3) and 19% on Mn; and the lowest mode of the waves that double the cell, at q = (0, 0, 1/2), is 23 cm⁻¹, moving the atoms mostly along b, with 47% of its kinetic energy on Sn, 34% on S (12% on S3 and 11% on S2) and 20% on Mn. Under 40 cm⁻¹ the fit can be off by tens of cm⁻¹, and can hide a weak instability. A mode can be low because its atoms are heavy, so these shares needn't show which atom is held most loosely.", "At 600 K its phonons are strongly damped. Heat then also shifts their frequencies, which is left out, and can change the value by a third or more.", "A separate calculation of its harmonic spectrum, by frozen waves, found no imaginary mode at its own wavevectors."]}, "run_times": {"this_property": ["Drawing of randomly displaced supercells: 2 s on 4 vCPUs (AMD EPYC).", "r²SCAN+rVV10 single point, 74 runs (spin-polarised): from 37 s (60 atoms, 14 k-points) to 3.5 min (100 atoms, 24 k-points) on 16 vCPUs, summing to 1.7 h.", "phono3py and FourPhonon, phonon Boltzmann transport with three-phonon scattering and randomly sampled four-phonon processes, after a fit of force constants to given forces (20 atoms, 315 three-phonon q-points): 3.1 min on 16 vCPUs (AMD EPYC).", "Together these used 28 vCPU-hours."]}}